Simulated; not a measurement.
{"formula": "Lu4Zr3O12", "space_group": "P1", "property": "lattice thermal conductivity", "of": {"temperature_K": 600}, "method": {"name": "the phonons' Boltzmann equation with three-phonon, four-phonon and isotope scattering, and wave-like tunnelling between branches, on forces from r²SCAN", "program": "The DFT code, phono3py 4.13 and FourPhonon 1.3, with our own scripts for the force constants", "known_error": "In our test of r²SCAN near 300 K on 7 crystals with such strongly damped phonons, it was typically a factor of 1.4 from the measured value, and mostly too low."}, "notes": ["The crystal is taken as perfectly ordered, and any mixing of its elements on one kind of site, as in a solid solution, would usually lower the conductivity, and greatly if their masses differ widely.", "The conductivity is a mean over directions, for the perfect lattice as it is at 0 K, whether or not that survives to this temperature.", "The force constants were fitted to the forces in 296 randomly displaced supercells, with Born charges found by perturbation theory with r²SCAN.", "The strongest bonds set the cubic forces' share, which says little of a loosely held atom.", "The carriers' medians are weighted by the heat that each mode carries, and that of the free path needn't be the product of the other two. These medians follow whichever modes still carry the heat, so more scattering can raise them.", "Branches are counted from the lowest at each wavevector.", "The phonons' mesh has 343 wavevectors, and a listed mode's share of the heat is that of all its equivalent wavevectors together. The modes nearest Γ also stand for the longer waves that the mesh misses, so their shares, and those of the lowest frequencies, depend on the mesh. The four-phonon rates are sampled at random, so the lifetime and share of a mode that is scattered mostly that way can be far off.", "Tunnelling between branches is in the conductivity, and is left out of the shares of the heat and of the medians.", "An element's sites are numbered in the order in which the structure lists them.", "Wavevectors q are in the reciprocal axes of the conventional cell.", "The remaining notes are on the crystal's structure and ground state.", "The gap in r²SCAN is typically 20 to 30% too narrow, by our tests."], "caution": "Some of these results are doubtful; see the notes after them.", "structure": {"cell": {"a": 6.299, "b": 6.316, "c": 6.323, "alpha": 99.11, "beta": 99.59, "gamma": 99.35}, "sites": [["Lu", "1a", 0, 0, 0], ["Lu", "1a", 0.0888, 0.5499, 0.2497], ["Lu", "1a", 0.5334, 0.2961, 0.1751], ["Lu", "1a", 0.7014, 0.8251, 0.469], ["Zr", "1a", 0.2505, 0.0791, 0.5487], ["Zr", "1a", 0.3924, 0.6916, 0.8607], ["Zr", "1a", 0.7807, 0.3843, 0.7216], ["O", "1a", 0.0733, 0.5954, 0.9026], ["O", "1a", 0.2138, 0.256, 0.2942], ["O", "1a", 0.3155, 0.7618, 0.544], ["O", "1a", 0.3358, 0.0069, 0.9359], ["O", "1a", 0.4482, 0.3698, 0.7642], ["O", "1a", 0.4697, 0.6304, 0.1752], ["O", "1a", 0.5707, 0.1211, 0.4586], ["O", "1a", 0.7136, 0.7542, 0.8036], ["O", "1a", 0.817, 0.5025, 0.442], ["O", "1a", 0.8163, 0.2733, 0.0268], ["O", "1a", 0.9744, 0.125, 0.6782], ["O", "1a", 0.9806, 0.8699, 0.2945]], "relaxed_in": "r²SCAN", "starting_structure": "a guess, made by putting other elements into another crystal's structure, and relaxing or resizing it with learned potentials"}, "values": {"conductivity_W_per_m_K": 1.9, "conductivity_by_axis_W_per_m_K": {"a": 2.0, "b": 1.9, "c": 1.7}, "principal_conductivities_W_per_m_K": [1.7, 1.9, 2.1], "isotopically_pure_conductivity_W_per_m_K": 1.9, "conductivity_in_100_nm_grains_W_per_m_K": 1.6, "conductivity_by_axis_within_one_100_nm_grain_W_per_m_K": {"a": 1.7, "b": 1.6, "c": 1.5}, "frequency_below_which_heat_is_carried_in_100_nm_grains_cm-1": {"50%": 53, "90%": 263}, "percent_of_heat_by_the_lowest_three_branches_in_100_nm_grains": 77, "lattice_thermal_diffusivity_mm2_per_s": 0.61, "isochoric_heat_capacity_MJ_per_m3_K": 3.06, "heat_carriers": {"median_free_path_nm": 17, "median_speed_km_per_s": 3.2, "median_lifetime_ps": 4.3, "percent_of_heat_capacity_that_carries_half_the_heat": 0.26}, "frequency_below_which_heat_is_carried_cm-1": {"50%": 47, "90%": 170}, "percent_of_heat_by_frequency_cm-1": {"0 to 50": 53, "50 to 100": 31, "100 to 150": 5, "150 to 200": 2, "200 to 250": 1, "250 to 300": 1, "300 to 350": 2, "350 to 400": 1, "over 400": 4}, "percent_of_heat_by_branch": {"1": 19, "2": 46, "3": 17, "4": 1, "5": 1, "6": 1, "7 to 57": 15}, "modes_that_carry_the_most_heat": [{"branch": 2, "at": "q = (0, 1/7, 0)", "equivalent_wavevectors": 2, "frequency_cm-1": 27, "speed_km_per_s": 3.3, "lifetime_ps": 30, "percent_of_heat": 5.6}, {"branch": 2, "at": "q = (1/7, 0, 0)", "equivalent_wavevectors": 2, "frequency_cm-1": 27, "speed_km_per_s": 3.3, "lifetime_ps": 27, "percent_of_heat": 4.9}, {"branch": 2, "at": "q = (0, 0, 1/7)", "equivalent_wavevectors": 2, "frequency_cm-1": 27, "speed_km_per_s": 3.3, "lifetime_ps": 23, "percent_of_heat": 4.2}, {"branch": 2, "at": "q = (1/7, 0, −1/7)", "equivalent_wavevectors": 2, "frequency_cm-1": 34, "speed_km_per_s": 3.3, "lifetime_ps": 22, "percent_of_heat": 4.0}, {"branch": 2, "at": "q = (1/7, −1/7, 0)", "equivalent_wavevectors": 2, "frequency_cm-1": 33, "speed_km_per_s": 3.2, "lifetime_ps": 22, "percent_of_heat": 3.8}, {"branch": 2, "at": "q = (0, 1/7, −1/7)", "equivalent_wavevectors": 2, "frequency_cm-1": 34, "speed_km_per_s": 3.2, "lifetime_ps": 19, "percent_of_heat": 3.3}, {"branch": 1, "at": "q = (1/7, 0, 0)", "equivalent_wavevectors": 2, "frequency_cm-1": 26, "speed_km_per_s": 3.4, "lifetime_ps": 17, "percent_of_heat": 3.1}, {"branch": 3, "at": "q = (1/7, 0, 0)", "equivalent_wavevectors": 2, "frequency_cm-1": 46, "speed_km_per_s": 5.5, "lifetime_ps": 6.2, "percent_of_heat": 3.1}], "heat_capacity_weighted_anharmonic_linewidth_percent_of_frequency": 6.6, "cubic_forces_at_classical_thermal_displacements_percent_of_harmonic": 19, "four_phonon_percent_of_heat_carrying_phonons_scattering": 22, "tunnelling_percent_of_conductivity": 42}, "ground_state": {"method": "r²SCAN", "program": "dft", "energy_above_hull_meV_per_atom": 0, "magnetic_order": "none"}, "notes_on_the_results": {"notes": ["The direction of the lowest principal value lies 19° from c.", "The conductivity would be 18% higher without four-phonon scattering, and unchanged in the relaxation-time approximation.", "Our own correction for the longest sound waves, which phono3py's mesh samples poorly, gives 13% of the conductivity.", "The grains' walls are taken to scatter every phonon. The conductivity in grains includes 0.79 W/(m K) of tunnelling, which was calculated again with the walls' scattering added to the modes' widths. The values by axis within one grain include tunnelling.", "Tunnelling isn't calculated again for the mean values without four-phonon scattering and with one isotope of each element, but is held at 0.79 W/(m K).", "By the fitted force constants, the lowest optical mode at Γ is 93 cm⁻¹, with 74% of its kinetic energy on Lu (45% on Lu1 and 16% on Lu3), 16% on Zr and 10% on O; and the lowest mode of the waves that double the cell, at q = (1/2, 0, 1/2), is 54 cm⁻¹, with 66% of its kinetic energy on Lu (31% on Lu3 and 22% on Lu1), 17% on Zr (11% on Zr1) and 17% on O. A mode can be low because its atoms are heavy, so these shares needn't show which atom is held most loosely.", "At 600 K its phonons are strongly damped. Heat then also shifts their frequencies, which is left out, and can change the value by a third or more.", "A separate calculation of its harmonic spectrum, by frozen waves, found no imaginary mode at its own wavevectors."]}, "run_times": {"this_property": ["Drawing of randomly displaced supercells: 8 s on 4 vCPUs (AMD EPYC).", "r²SCAN single point, 206 runs: from 9 s (57 atoms, 2×2×2 k-mesh) to 32 s (76 atoms, 2×2×2 k-mesh) on 16 vCPUs, summing to 57 min.", "r²SCAN single point, 94 runs: from 15 s (57 atoms, 4 k-points) to 30 s (95 atoms, 2 k-points) on 4 vCPUs (AMD EPYC), summing to 30 min.", "r²SCAN DFPT permittivity and Born charges with their ground state (19 atoms, 48 k-points, further k-points of its own for the field's response): 25 s on 16 vCPUs (AMD EPYC).", "phono3py and FourPhonon, phonon Boltzmann transport with three-phonon scattering and randomly sampled four-phonon processes, after a fit of force constants to given forces (19 atoms, 343 three-phonon q-points): 39 min on 32 vCPUs (Intel Xeon).", "Together these used 38 vCPU-hours."]}}